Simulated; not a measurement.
{"formula": "Mg2Hf3Zn2", "space_group": "Cmmm", "property": "relaxed structure and formation energy", "method": {"name": "r²SCAN", "program": "dft", "known_error": "On alloys and other crystals with few anions or none in our tests, it missed measured formation enthalpies by 0.05 eV per atom and volumes by 1.5% on average. Its competing phases and elements may have used any of our builds. Put on one zero, their energies agreed within 0.13 meV per atom in nine of ten, but about one magnetic run in fifty ended in another state."}, "notes": ["A learned potential took the relaxation's first steps, and DFT finished it. No distortion of lower symmetry was looked for, except any that an order of spins or orbitals brings, so the crystal may be unstable against one.", "The values with spin–orbit coupling rest on a further run, with no atom moved. All the others leave it out.", "The hull is built from a list of measured and predicted phases of these elements, in the same method. Most of those were relaxed by a learned potential and then loosely by DFT, which in a few left the potential's cell as it was.", "In our tests the cohesive energies of 22 transition metals missed by 0.4 eV per atom on average, and a compound carries its elements' errors in proportion.", "The states at the Fermi level are averaged over about 0.1 eV.", "A label such as Hf1 counts that element's sites, in the structure's order.", "The formation energy is relative to hcp Mg, hcp Hf and hcp Zn.", "Our list of phases has no other structure of this formula, so none was compared."], "values": {"formation_energy_eV_per_atom": -0.053, "energy_above_hull_meV_per_atom": 104, "cohesive_energy_eV_per_atom": 3.69, "band_gap_eV": 0.0, "states_at_fermi_level_per_eV_per_atom": 0.62, "unenhanced_sommerfeld_coefficient_mJ_per_K2_per_mol_of_atoms": 1.46, "density_g_per_cm3": 8.4, "volume_Å3_per_atom": 20.19, "magnetic_order": "none", "formation_energy_with_spin_orbit_eV_per_atom": -0.053, "band_gap_with_spin_orbit_eV": 0.0, "states_at_fermi_level_with_spin_orbit_per_eV_per_atom": 0.62, "dimensions_of_bonding": 3, "is_polar": false, "nearest_neighbours_Å": {"Mg–Zn": 2.82, "Hf–Zn": 2.92, "Hf–Hf": 3.1}, "neighbours": {"Mg": "4 Zn at 2.82 Å and 6 Mg (2 at 3.10, 2 at 3.11 and 2 at 3.17 Å)", "Hf1": "12 Hf (2 at 3.10, 2 at 3.11 and 8 at 3.14 Å) [cuboctahedron]", "Hf2": "4 Zn at 2.92 Å and 8 Hf (2 at 3.10, 2 at 3.11 and 4 at 3.14 Å) [cuboctahedron]", "Zn": "4 Mg at 2.82 Å, 4 Hf at 2.92 Å and 4 Zn (2 at 3.10 and 2 at 3.11 Å) [cuboctahedron]"}, "shortest_distances_of_other_pairs_Å": {"Mg–Hf": 3.7}, "lowest_mixture_of_other_formulas": [{"formula": "Hf2Zn", "space_group": "I4/mmm", "share_of_atoms": 0.482, "formation_energy_eV_per_atom": -0.202, "structure_is_from": "the Materials Project"}, {"formula": "Mg", "share_of_atoms": 0.286}, {"formula": "Hf6Zn7", "space_group": "R-3m", "share_of_atoms": 0.232, "formation_energy_eV_per_atom": -0.256, "structure_is_from": "OQMD"}], "energy_above_that_mixture_meV_per_atom": 104}, "structure": {"cell": {"a": 3.099, "b": 29.315, "c": 3.111}, "sites": [["Mg", "4i", 0, 0.2029, 0], ["Hf", "2c", 0.5, 0, 0.5], ["Hf", "4i", 0, 0.0767, 0], ["Zn", "4j", 0, 0.3577, 0.5]], "relaxed_in": "r²SCAN", "before_relaxation": {"source": "a calculated one from the Alexandria database", "space_group": "Cmmm", "cell": {"a": 3.119, "b": 29.404, "c": 3.132}, "sites": [["Mg", "4i", 0, 0.2033, 0], ["Hf", "2c", 0.5, 0, 0.5], ["Hf", "4i", 0, 0.076, 0], ["Zn", "4j", 0, 0.358, 0.5]]}}, "notes_on_the_results": {"notes": ["No lower state came from starting with parallel or opposed spins."]}, "run_times": {"relaxation_and_ground_state": ["The learned potential PET-MAD, first guess at the structure, which DFT may not use (7 atoms): 11 s on 4 vCPUs (AMD EPYC).", "r²SCAN single point, 8 runs (7 atoms): from 14 s (480 k-points, light settings) to 43 s (495 k-points, spin-polarised, light settings) on 4 vCPUs (AMD EPYC), summing to 3.3 min.", "r²SCAN single point, 4 runs (14 atoms, 240 k-points, spin-polarised, light settings): 13 to 27 s each on 16 vCPUs (AMD EPYC), summing to 88 s.", "r²SCAN relaxation (7 atoms, 480 k-points, 7 steps): 20 s on 16 vCPUs (AMD EPYC).", "r²SCAN single point with band energies (7 atoms, 585 k-points, bands at 463 k-points): 14 s on 16 vCPUs (AMD EPYC).", "r²SCAN single point with density of states (7 atoms, 200 k-points, 1,600-point k-mesh for the density of states): 12 s on 16 vCPUs (AMD EPYC).", "r²SCAN+SOC single point with density of states (7 atoms, 200 k-points, 1,600-point k-mesh for the density of states): 27 s on 16 vCPUs (AMD EPYC).", "Together these used 57 vCPU-minutes."]}}